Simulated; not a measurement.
{"formula": "Ba4SrIn6", "space_group": "P-6m2", "property": "relaxed structure and formation energy", "method": {"name": "r²SCAN", "program": "dft", "known_error": "On alloys and other crystals with few anions or none in our tests, it missed measured formation enthalpies by 0.05 eV per atom and volumes by 1.5% on average. Its competing phases and elements may have used any of our builds. Put on one zero, their energies agreed within 0.13 meV per atom in nine of ten, but about one magnetic run in fifty ended in another state."}, "notes": ["A learned potential took the relaxation's first steps, and DFT finished it. No distortion of lower symmetry was looked for, except any that an order of spins or orbitals brings, so the crystal may be unstable against one.", "The hull is built from a list of measured and predicted phases of these elements, in the same method. Most of those were relaxed by a learned potential and then loosely by DFT, which in a few left the potential's cell as it was.", "The states at the Fermi level are averaged over about 0.1 eV.", "A label such as Ba1 counts that element's sites, in the structure's order.", "The formation energy is relative to bcc Ba, fcc Sr (ferromagnetic in r²SCAN, unlike the real metal; the moments lower that metal by about 8 meV per Sr atom) and tetragonal In.", "Our list of phases has no other structure of this formula, so none was compared."], "caution": "Some of these results are doubtful; see the notes after them.", "structure": {"cell": {"a": 6.348, "c": 11.373}, "sites": [["Ba", "2g", 0, 0, 0.3242], ["Ba", "2h", "1/3", "2/3", 0.1963], ["Sr", "1e", "2/3", "1/3", 0], ["In", "1a", 0, 0, 0], ["In", "2i", "2/3", "1/3", 0.2972], ["In", "3k", 0.4915, 0.5085, 0.5]], "relaxed_in": "r²SCAN", "before_relaxation": {"source": "a calculated one from the Open Quantum Materials Database", "space_group": "P-6m2", "cell": {"a": 6.321, "c": 11.426}, "sites": [["Ba", "2g", 0, 0, 0.3242], ["Ba", "2h", "1/3", "2/3", 0.1938], ["Sr", "1e", "2/3", "1/3", 0], ["In", "1a", 0, 0, 0], ["In", "2i", "2/3", "1/3", 0.29], ["In", "3k", 0.4934, 0.5066, 0.5]]}}, "values": {"formation_energy_eV_per_atom": -0.552, "energy_above_hull_meV_per_atom": 45, "cohesive_energy_eV_per_atom": 2.76, "band_gap_eV": 0.0, "states_at_fermi_level_per_eV_per_atom": 0.55, "unenhanced_sommerfeld_coefficient_mJ_per_K2_per_mol_of_atoms": 1.3, "density_g_per_cm3": 5.55, "volume_Å3_per_atom": 36.09, "magnetic_order": "antiferromagnetic", "kind_of_order_is_decided_in_this_method": true, "net_moment_μB_per_formula_unit": 0.0, "dimensions_of_bonding": 3, "is_polar": false, "nearest_neighbours_Å": {"In–In": 3.01, "Sr–In": 3.38, "Ba–In": 3.68}, "neighbours": {"Ba1": "10 In (3 at 3.68, 1 at 3.69 and 6 at 3.75 Å) and 4 Ba (3 at 3.94 and 1 at 4.00 Å)", "Ba2": "9 In (3 at 3.84, 3 at 3.87 and 3 at 4.29 Å), 4 Ba (3 at 3.94 and 1 at 4.46 Å) and 3 Sr at 4.29 Å", "Sr": "5 In (2 at 3.38 and 3 at 3.67 Å) and 6 Ba at 4.29 Å", "In1": "3 Sr at 3.67 Å and 8 Ba (2 at 3.69 and 6 at 4.29 Å)", "In2": "3 In at 3.01 Å, 1 Sr at 3.38 Å and 6 Ba (3 at 3.68 and 3 at 3.84 Å)", "In3": "6 In (4 at 3.01 and 2 at 3.34 Å) and 6 Ba (4 at 3.75 and 2 at 3.87 Å) [icosahedron]"}, "lowest_mixture_of_other_formulas": [{"formula": "BaIn", "space_group": "Cmcm", "share_of_atoms": 0.545, "formation_energy_eV_per_atom": -0.579, "structure_is_from": "the Materials Project"}, {"formula": "BaIn2", "space_group": "Imma", "share_of_atoms": 0.273, "formation_energy_eV_per_atom": -0.655, "structure_is_from": "the Materials Project"}, {"formula": "SrIn", "space_group": "Fdd2", "share_of_atoms": 0.182, "formation_energy_eV_per_atom": -0.564, "structure_is_from": "the Materials Project"}], "energy_above_that_mixture_meV_per_atom": 45}, "notes_on_the_results": {"notes": ["Only some starts reach its moments, and DFT often gives such a metal moments that the real one lacks, so this one's may not be real."]}, "run_times": {"relaxation_and_ground_state": ["The learned potential PET-MAD, first guess at the structure, which DFT may not use (11 atoms): 9 s on 4 vCPUs (AMD EPYC).", "r²SCAN single point, 5 runs (11 atoms): from 10 s (108 k-points, light settings) to 36 s (32 k-points, spin-polarised) on 4 vCPUs (AMD EPYC), summing to 2.2 min.", "r²SCAN single point, 3 runs (22 atoms, spin-polarised, light settings): from 17 s (72 k-points) to 26 s (54 k-points) on 16 vCPUs (AMD EPYC), summing to 68 s.", "r²SCAN relaxation, 6 runs: from 15 s (11 atoms, 320 k-points, 4 steps) to 94 s (22 atoms, 192 k-points, spin-polarised, 4 steps) on 16 vCPUs (AMD EPYC), summing to 4.1 min.", "r²SCAN relaxation (22 atoms, 192 k-points, spin-polarised, 3 steps): 6.1 min on 32 vCPUs (AMD EPYC).", "r²SCAN single point (22 atoms, 192 k-points, spin-polarised): 6.2 min on 16 vCPUs (AMD EPYC).", "r²SCAN single point with band energies (22 atoms, 192 k-points, bands at 56 k-points, spin-polarised): 2.1 min on 16 vCPUs (AMD EPYC).", "Together these used 7.0 vCPU-hours."]}}